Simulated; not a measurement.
{"fragment": "NH2", "formula": "H2N", "covered_by": "Cl*, 8 in the cell, or 7.8 a nm²", "face": "Ir(111)", "about": "Part of a network of reactions for the thermal atomic layer deposition of Ir on itself. The slab was cut from the crystal at rev-vdW-DF2's lattice (a = 3.859 Å), and is 11.1 Å thick, with its lowest 67% of atoms held. In rev-vdW-DF2's tests of this slab with Cl, CO and an adatom, a finer k-mesh than the energies' moved an energy of adsorption by up to 0.02 eV (1.0%), a wider cell (where the site was the same) by 0.05 eV (2.3%), and more held layers by 0.06 eV (2.9%), where the percentages are of those energies' mean size.", "method": "Plane-wave PAW DFT in our DFT code. rev-vdW-DF2 made the structures and vibrations, from starts that learned potentials proposed, and r²SCAN+rVV10, optB88-vdW and RPBE are single points on those structures. optB88-vdW is close kin to rev-vdW-DF2, so their agreement shows little. RPBE has no dispersion, so it binds large fragments too weakly, to the slab and to each other. A star marks what is adsorbed. Energies are electronic, with no zero-point energy unless they say so. PET-MAD ran with D3 dispersion. The slab is Ir96, with its lowest 64 atoms held, in a cell of 1.03 nm² by 27.5 Å, with a dipole correction. Its k-mesh is 2×2 shifted for structures and 3×3 shifted for energies, which are extrapolated from a Gaussian smearing of 0.2 eV. Each energy had a search for lower electronic states. rev-vdW-DF2's also tested for a magnet, and the other methods have spin only where it found one. In a bond or a structure the slab's atoms are marked (s) and the layer's (l), and z is from the slab's highest atom under the layer alone. Atoms count as bonded within 1.22 times the sum of their covalent radii plus 0.1 Å, and hollows of different stacking aren't told apart. Wavenumbers are with the slab held still, so by the reduced mass the stretch of a bond to one of its atoms is too low, by up to about half where that atom is much the lighter. The layer is held still too, so the stretch of a heavy atom's bond to one of its light atoms can be several times too low. The layer's copies are spectators, and whatever the equation names is added to them. Every structure has that same count, which stay whole on the slab but are arranged anew, and its energy is taken against the layer alone, as its own search arranged it, which needn't be the lowest way. What is added can squeeze the spectators into the rest of a small cell, which can cost more than on a wide face at this coverage. Only a metal atom that is added, bare or in a complex, may bond to spectators, and not if one of its ligands is their like. Any other bond to one counts as another species, and so as another step. Whether such a layer would form, or last at a process's temperature, isn't tested here.", "the_layer_alone_in_rev-vdW-DF2": {"copies_by_their_bonds": {"Cl to 1 Ir": 4, "Cl to 3 Ir": 4}}, "known_errors": ["Against 9 binding energies of H, O and small molecules on Ru, Rh and Ir, derived from measurements, the mean absolute error was 0.33 eV (29% of the mean size) in rev-vdW-DF2, 0.49 (43%) in r²SCAN+rVV10, 0.33 (29%) in optB88-vdW and 0.29 (25%) in RPBE. In rev-vdW-DF2, all of them were too strong. RPBE's error is mostly that of NH₃ and two alkanes, which it binds too weakly or not at all. In rev-vdW-DF2, 7 differences between them of over 0.2 eV (0.61 on average) were 25% off, and 100% had the right sign. So rev-vdW-DF2 missed our pass mark (0.2 eV and 25%, with differences under 50% off and 85% right in sign). Trends between faces are barely tested. No measured case had a halogen, a precursor or a large ligand, or was on Mo or a compound.", "That check is of clean faces. Among spectators only two values were checked, water's binding among O on Ru and CO's barrier to burning among O on Rh (with 0.44 of a layer, against the measured 0.5), and the mean absolute error was 0.18 eV (20% of the mean size) in rev-vdW-DF2, 0.33 (37%) in r²SCAN+rVV10, 0.18 (21%) in optB88-vdW and 0.27 (30%) in RPBE. These are too few for a pass.", "A lower arrangement may exist. A fragment that is no step's reactant has seldom had such a start.", "Of 161 random states and tops on covered faces, a search twice as long from another seed found one lower by over 0.1 eV for 29 (18%), by 1.12 eV at most, and only a higher one for 25. It found one for 1 of the 2 that had none.", "In 14 random cases with no spin in the narrower cells, VASP's r²SCAN+rVV10 gave the saddles' heights over their two ends within 0.008 eV of this program's on average (1.0% of their mean size), and 0.04 eV at worst."], "search": "The learned potential PET-MAD relaxed 72 starts, and then 32 changes to the lowest. Some were set aside, as it bonded to a spectator (22 starts). Another learned potential relaxed the lowest again. DFT relaxed 5 of the proposed structures.", "reaction": "NH3(g) → NH2* + 0.5 H2(g)", "its_energy_eV": {"covered": {"rev-vdW-DF2": 0.02, "r²SCAN+rVV10": -0.04, "optB88-vdW": 0.0, "RPBE": 0.73, "range": "0.77 eV, 390% of their mean size (0.06 eV without RPBE)", "signs": "differ, but only by RPBE's"}, "clean": {"rev-vdW-DF2": -0.5, "r²SCAN+rVV10": -0.61, "optB88-vdW": -0.47, "RPBE": 0.08}}, "rise_from_the_clean_face_eV": {"rev-vdW-DF2": 0.52, "r²SCAN+rVV10": 0.57, "optB88-vdW": 0.48, "RPBE": 0.65, "range": "0.17 eV, 31% of their mean size (0.09 eV without RPBE)", "signs": "agree"}, "in_rev-vdW-DF2": {"bonded": "N to 2 Ir", "bonded_on_the_clean_face": "N to 2 Ir", "bonds_to_the_slab_Å": {"N1–Ir(s)": [2.03, 2.1]}, "own_bonds_Å": {"N1–H2": 1.03, "N1–H3": 1.03}, "bader_charge_e": -0.11, "bader_charges_e": {"N1": -0.97, "H2": 0.43, "H3": 0.43}, "work_function_eV": {"the_layer_alone": 6.01, "with_it": 5.75}, "wavenumbers_cm-1": "373 391 568 861 890 936 1494 3116 3210", "to_the_nearest_spectators_Å": ["H3–Cl(l) 2.07", "H2–Cl(l) 2.07", "N1–Cl(l) 3.18"], "structure_Å": "N1 0.00 0.00 1.68; H2 0.00 0.86 2.24; H3 -0.01 -0.86 2.25; Ir(s) -1.52 0.03 0.24; Ir(s) 1.13 0.01 0.00; Cl(l) -0.32 -2.91 2.30; Cl(l) -0.33 2.90 2.31; Cl(l) -3.15 -0.03 2.09"}, "run_times": ["a search for a fragment's layers with the learned potential PET-MAD (112 atoms): 2,053 s on 16 vCPUs (AMD EPYC).", "anneals by molecular dynamics, and relaxations with a learned potential, and not DFT (104 atoms): 101 s on one shared H100.", "relaxations with a learned potential, and not DFT, 2 runs (104 to 107 atoms): 1 to 2 s each on one shared H100.", "rev-vdW-DF2 relaxation of a slab in our DFT code, 10 runs (104 to 107 atoms): 65 to 688 s each on 16 vCPUs (AMD EPYC, Intel Xeon).", "rev-vdW-DF2 single point on a slab in our DFT code, with a search for lower electronic states, 3 runs (104 to 107 atoms): 75 to 708 s each on 16 vCPUs (AMD EPYC, Intel Xeon).", "a search for a fragment's poses with the learned potential PET-MAD (99 atoms): 102 s on 16 vCPUs (AMD EPYC).", "a search for a fragment's poses among spectators with the learned potential PET-MAD (107 atoms): 322 s on 16 vCPUs (AMD EPYC).", "r²SCAN+rVV10 single point on a slab in our DFT code, with a search for lower electronic states, 2 runs (104 to 107 atoms): 242 to 281 s each on 16 vCPUs (AMD EPYC).", "optB88-vdW single point on a slab in our DFT code, with a search for lower electronic states, 2 runs (104 to 107 atoms): 56 to 107 s each on 16 vCPUs (AMD EPYC).", "RPBE single point on a slab in our DFT code, with a search for lower electronic states, 2 runs (104 to 107 atoms): 60 to 134 s each on 16 vCPUs (AMD EPYC, Intel Xeon).", "rev-vdW-DF2 force constants of an adsorbate by finite differences in our DFT code (107 atoms): 552 s on 16 vCPUs (AMD EPYC)."]}